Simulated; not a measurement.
{"formula": "SrCuZnSi2", "space_group": "I-4m2", "property": "relaxed structure and formation energy", "method": {"name": "r²SCAN", "program": "dft", "known_error": "On alloys and other crystals with few anions or none in our tests, it missed measured formation enthalpies by 0.05 eV per atom and volumes by 1.5% on average. Its competing phases and elements may have used any of our builds. Put on one zero, their energies agreed within 0.13 meV per atom in nine of ten, but about one magnetic run in fifty ended in another state."}, "notes": ["A learned potential took the relaxation's first steps, and DFT finished it. No distortion of lower symmetry was looked for, except any that an order of spins or orbitals brings, so the crystal may be unstable against one.", "The hull is built from a list of measured and predicted phases of these elements, in the same method. Most of those were relaxed by a learned potential and then loosely by DFT, which in a few left the potential's cell as it was.", "In our tests the cohesive energies of 22 transition metals missed by 0.4 eV per atom on average, and a compound carries its elements' errors in proportion.", "The states at the Fermi level are averaged over about 0.1 eV.", "The formation energy is relative to fcc Sr (ferromagnetic in r²SCAN, unlike the real metal; the moments lower that metal by about 8 meV per Sr atom), fcc Cu, hcp Zn and diamond Si.", "Our list of phases has no other structure of this formula, so none was compared."], "structure": {"cell": {"a": 4.199, "c": 10.197}, "sites": [["Sr", "2a", 0, 0, 0], ["Cu", "2c", 0, 0.5, 0.25], ["Zn", "2d", 0, 0.5, 0.75], ["Si", "4e", 0, 0, 0.3816]], "relaxed_in": "r²SCAN", "before_relaxation": {"source": "a calculated one from the Alexandria database", "space_group": "I-4m2", "cell": {"a": 4.228, "c": 10.258}, "sites": [["Sr", "2a", 0, 0, 0], ["Cu", "2c", 0, 0.5, 0.25], ["Zn", "2d", 0, 0.5, 0.75], ["Si", "4e", 0, 0, 0.3819]]}}, "values": {"formation_energy_eV_per_atom": -0.382, "energy_above_hull_meV_per_atom": 0, "cohesive_energy_eV_per_atom": 3.68, "band_gap_eV": 0.0, "states_at_fermi_level_per_eV_per_atom": 0.24, "unenhanced_sommerfeld_coefficient_mJ_per_K2_per_mol_of_atoms": 0.56, "density_g_per_cm3": 5.04, "volume_Å3_per_atom": 17.98, "magnetic_order": "none", "dimensions_of_bonding": 3, "is_polar": false, "nearest_neighbours_Å": {"Si–Si": 2.41, "Cu–Si": 2.49, "Zn–Si": 2.49, "Sr–Si": 3.21}, "neighbours": {"Sr": "8 Si at 3.21 Å, 4 Cu at 3.30 Å and 4 Zn at 3.30 Å", "Cu": "4 Si at 2.49 Å, 4 Zn at 2.97 Å and 4 Sr at 3.30 Å", "Zn": "4 Si at 2.49 Å, 4 Cu at 2.97 Å and 4 Sr at 3.30 Å", "Si": "1 Si at 2.41 Å, 2 Cu at 2.49 Å, 2 Zn at 2.49 Å and 4 Sr at 3.21 Å"}, "lowest_mixture_of_other_formulas": [{"formula": "SrZn2Si2", "space_group": "I4/mmm", "share_of_atoms": 0.5, "formation_energy_eV_per_atom": -0.361, "structure_is_by_analogy": true}, {"formula": "SrCu9Si4", "space_group": "I4/mcm", "share_of_atoms": 0.247, "formation_energy_eV_per_atom": -0.243, "structure_is_from": "the Materials Project"}, {"formula": "Sr2CuSi3", "space_group": "Fmmm", "share_of_atoms": 0.247, "formation_energy_eV_per_atom": -0.549, "structure_is_from": "OQMD"}, {"formula": "Si", "share_of_atoms": 0.006}], "energy_above_that_mixture_meV_per_atom": -5}, "notes_on_the_results": {"notes": ["The relaxed crystal is itself among the listed phases, one from OQMD.", "No lower state came from starting with parallel spins."]}, "run_times": {"relaxation_and_ground_state": ["The learned potential PET-MAD, first guess at the structure, which DFT may not use (5 atoms): 14 s on 4 vCPUs (AMD EPYC).", "r²SCAN single point, 5 runs (5 atoms): from 7 s (128 k-points, spin-polarised) to 10 s (972 k-points) on 4 vCPUs (AMD EPYC), summing to 43 s.", "r²SCAN relaxation, 2 runs (5 atoms): 17 s (512 k-points, 5 steps) and 21 s (972 k-points, 4 steps) on 4 vCPUs (AMD EPYC).", "r²SCAN single point with band energies (5 atoms, 512 k-points, bands at 210 k-points): 18 s on 4 vCPUs (AMD EPYC).", "Together these used 7.5 vCPU-minutes."]}}